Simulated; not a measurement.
{"formula": "Ba2SrAu6", "space_group": "P6/mmm", "property": "Bader charges", "method": {"name": "r²SCAN, with Bader's analysis of the density", "program": "our DFT code", "known_error": "In our tests on over 100 crystals, our DFT code's and VASP's mean charges of an element differed by 0.01 e in the median, and by about 0.3 e at most, in perchlorates, where our DFT code's match a calculation with all the electrons."}, "notes": ["A Bader charge is not an oxidation state: in a salt it's usually smaller, and in an alloy it also counts how the atoms share the space.", "Our own script averages the atoms' charges, and gives any maximum of the density on a bond between two like atoms of a non-metal or metalloid to those atoms.", "Electrons between the atoms, as in an electride, count as an atom's unless the density has a maximum there.", "The values leave out spin–orbit coupling."], "structure": {"cell": {"a": 8.326, "c": 4.118}, "sites": [["Ba", "2c", "1/3", "2/3", 0], ["Sr", "1a", 0, 0, 0], ["Au", "6k", 0.3311, 0, 0.5]], "relaxed_in": "r²SCAN", "starting_structure": "a calculated one from the Alexandria database"}, "values": {"mean_charges_e": {"Ba": 1.37, "Sr": 1.49, "Au": -0.71}, "mean_basin_volumes_Å3": {"Ba": 25.7, "Sr": 19.9, "Au": 29.3}}, "ground_state": {"method": "r²SCAN", "program": "our DFT code", "energy_above_hull_meV_per_atom": 9, "magnetic_order": "none"}, "run_times": {"this_property": ["Our DFT code, r²SCAN single point with Bader charges (9 atoms, 432 k-points): 29 s on 4 vCPUs (Intel Xeon)."]}}